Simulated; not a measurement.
{"subject": "Diffusion of one Pd adatom on W(211)", "series": ["Adatoms on W(211), in which the adatom changes", "Pd adatoms on metals' bcc (211) faces, in which the substrate's metal changes"], "substrate": "The cell has W₈₄ and one adatom, in 10.93 × 13.38 Å at 90°, and is 23.1 Å high. It was cut from the bcc crystal (a = 3.154 Å in PBEsol), with close-packed rows along x, and its lowest 36 atoms are held. The clean slab was relaxed in each semilocal method, also from one random shake, which found nothing lower by over 0.02 eV. No other reconstruction was tried, whatever the real face does.", "method": {"PBEsol": "Plane-wave PAW in the DFT code, with a cutoff of 420 eV (the middle of a smooth one), 3 × 3 k-points centred on Γ, Gaussian smearing of 0.15 eV extrapolated to zero, and a dipole correction. Sites and saddles were run without spin, unless a test of each found a lower magnetic state. Each site and saddle is converged to 0.03 eV/Å on DFT's own forces, and each saddle's DFT curvature along its path is negative or nearly zero, unless a doubt says otherwise. Forces had an SCF tolerance of 1e-6 eV an atom, which is looser than the default. Each energy had the default, and the program's search for lower electronic states. In a magnetic slab that search keeps the order of the slab's moments.", "r²SCAN+rVV10": "Converged in the same way at its own lattice constant (+0.2%), with a cutoff of 450 eV. Its points began at PBEsol's, and it had no search of its own for other sites or paths.", "RPBE": "Converged in the same way at its own lattice constant (+1.4%), with a cutoff of 420 eV. Its points began at PBEsol's, and it had no search of its own for other sites or paths.", "search": "The learned potential PET-MAD-S v1.6.0 and then PET-OMAD-S v1.0.0, corrected to this case's 39 PBEsol points, proposed the structures. From 9 unlike places it found 2 sites and traced 3 paths between sites, and 2 exchanges with one surface atom, of which DFT followed the lowest if it came within about 0.6 eV of the hops. Every energy here is DFT's, but which sites a saddle joins, and the stability of each point in other directions, rest on that corrected potential. An exchange that DFT didn't follow can still end far below the adatom's lowest site.", "left_out": "The energies have no zero-point or thermal part, and no spin–orbit coupling. The cell is neutral, and the surface has no defects but those named."}, "known_errors": ["Against 87 measured barriers on flat faces, mostly of metals, r²SCAN+rVV10's median error is 26% (0.08 eV), more often too high than too low, which misses our mark of 20%. Between cases that share an adatom or a substrate and differ by over 0.1 eV, it has the right order in 169 of 186 pairs, with a mean error of 47% of the mean difference. The measurements have errors too, and those of different laboratories sometimes differ severalfold. On the 67 that all three have, the median errors are 25% in r²SCAN+rVV10, 26% in PBEsol and 19% in RPBE.", "Against 26 measured adsorption energies of metal atoms, nearly all on metals, r²SCAN+rVV10's median error is 26% (0.53 eV; always guessing the measured median gives 15%), and it binds too strongly in 21. That misses our mark of 10%.", "A harder search from other starts, begun on another potential, was made for 24 random cases of this sort. It changed none of 31 barriers by over 0.03 eV, and 2 more had a value in only one of the searches. Rearranged structures are only met by chance, and it met one over 0.1 eV below the usual search's lowest in 1 of those cases. In one its lowest site was 1.6 eV (20%) higher.", "In 15 random cases on flat metals, two more layers with a finer k-mesh and more vacuum changed barriers by a mean of 0.01 eV (2% of their mean size) and at most 0.03 eV, and adsorption energies by a mean of 0.04 eV (1% or less of their mean size) and at most 0.14 eV. In 1 case the larger cell gave no barrier. In one more the two cells' lowest sites were unlike structures, 2.8 eV apart.", "In 11 random cases on flat metals, a wider cell changed barriers by a mean of 0.01 eV (3% of their mean size) and at most 0.07 eV, and adsorption energies by a mean of 0.04 eV (1% of their mean size) and at most 0.11 eV. In one more the two cells' lowest sites were unlike structures, 1.1 eV apart."], "meanings": "An adsorption energy is from the clean slab and the free atom, and is negative where the atom binds. A barrier for hopping is the highest saddle on the lowest route that was found from the adatom's lowest site to a copy of it, less that site's energy. A structure counts as rearranged, and not as a site, if an atom of the slab has left its place, or if the adatom lies over 2 Å below where it would touch the slab from above (by covalent radii).", "doubts": ["Some of these results are doubtful; see the notes after them."], "energies_eV": {"barrier for hopping, in the easiest direction": {"PBEsol": 0.341, "r²SCAN+rVV10": 0.338, "RPBE": 0.276}, "barrier for hopping, in any other direction": {"PBEsol": 1.135, "r²SCAN+rVV10": 1.053, "RPBE": 0.813}, "adsorption energy": {"PBEsol": -5.338, "r²SCAN+rVV10": -5.284, "RPBE": -4.136}}, "agreement_between_methods": ["The barrier for hopping spans 0.065 eV among these 3 methods, or 20% of their mean size.", "The adsorption energy spans 1.202 eV among these 3 methods, or 24% of their mean size.", "They agree on the sign of each energy that more than one of them gives."], "rates_per_second": {"about": "At 25, 100, 250 and 400 °C, for crossing one copy of that saddle from the site that its barrier counts from, by transition-state theory with no tunnelling or recrossing. Every method takes PBEsol's prefactors, which treat the adatom alone, on a held slab, as a quantum harmonic oscillator. The prefactors haven't been checked against measurements, and an error of 0.1 eV in a barrier changes a rate 49-fold at 25 °C and 5.6-fold at 400 °C.", "hopping, in the easiest direction": {"prefactor": "1.4e12, 1.4e12, 1.4e12, 1.4e12 (from vibrations of 1.8, 2.5 and 4.7 THz at the site, and 3.0 and 4.8 THz across the saddle)", "PBEsol": "2.5e6, 3.6e7, 7.4e8, 4.0e9", "r²SCAN+rVV10": "2.8e6, 3.9e7, 7.9e8, 4.2e9", "RPBE": "3.1e7, 2.7e8, 3.1e9, 1.2e10", "fastest_over_slowest": "13, 7.5, 4.2, 3.1"}, "hopping, in any other direction": {"prefactor": "1.4e12, 1.4e12, 1.4e12, 1.4e12 (from vibrations of 1.8, 2.5 and 4.7 THz at the site, and 2.7 and 5.6 THz across the saddle)", "PBEsol": "9.1e-8, 6.5e-4, 1.6e1, 4.4e3", "r²SCAN+rVV10": "2.2e-6, 8.4e-3, 1.0e2, 1.8e4", "RPBE": "2.5e-2, 1.5e1, 2.1e4, 1.1e6", "fastest_over_slowest": "2.8e5, 2.2e4, 1.3e3, 2.6e2"}}, "routes_in_PBEsol": {"barrier for hopping, in the easiest direction": "The route runs along the close-packed rows. On the corrected potential the route has 1 move, of 2.7 Å, and advances by (-2.7, 0.0) Å.", "barrier for hopping, in any other direction": "The route runs across the close-packed rows. On the corrected potential the route has 2 moves, of 2.5 and 2.4 Å, and advances by (0.0, -4.5) Å."}, "sites_and_saddles_in_PBEsol": {"lowest site": {"nearest_neighbours_A": "1 W at 2.57, 2 W at 2.72, 1 W at 2.99", "height_over_the_clean_slab's_outermost_atom_A": 1.25, "most_displaced_atom_of_the_slab": "W, by 0.08 Å", "adatom's_Bader_charge_e": -0.56, "adatom's_Hirshfeld_moment_muB": 0.0, "change_in_the_work_function_eV": 0.01, "atoms_around_the_adatom_A": "Pd 0.00 0.00 0.00; W 0.88 0.00 -2.41; W -0.92 2.24 -1.23; W -0.92 -2.24 -1.23; W -1.89 0.00 -2.32; W 1.81 2.19 -1.23; W 1.81 -2.19 -1.23"}, "saddle of the hop in the easiest direction": {"energy_over_the_lowest_site_eV": 0.341, "nearest_neighbours_A": "1 W at 2.61, 2 W at 2.63", "height_over_the_clean_slab's_outermost_atom_A": 1.37, "most_displaced_atom_of_the_slab": "W, by 0.06 Å", "adatom's_Bader_charge_e": -0.49, "adatom's_Hirshfeld_moment_muB": 0.0, "change_in_the_work_function_eV": 0.0, "adatom's_rough_share_of_the_motion_along_the_path": 0.98, "atoms_around_the_adatom_A": "Pd 0.00 0.00 0.00; W -0.70 0.00 -2.52; W 0.33 2.23 -1.37; W 0.33 -2.23 -1.37; W 2.06 0.00 -2.46; W -2.39 2.21 -1.35; W -2.39 -2.21 -1.35; W 3.03 2.23 -1.36; W 3.03 -2.23 -1.36"}, "saddle of the hop in another direction": {"energy_over_the_lowest_site_eV": 1.135, "nearest_neighbours_A": "1 W at 2.48, 1 W at 2.50", "height_over_the_clean_slab's_outermost_atom_A": 2.12, "most_displaced_atom_of_the_slab": "W, by 0.06 Å", "adatom's_Bader_charge_e": -0.51, "adatom's_Hirshfeld_moment_muB": 0.0, "change_in_the_work_function_eV": -0.03, "adatom's_rough_share_of_the_motion_along_the_path": 1.0, "atoms_around_the_adatom_A": "Pd 0.00 0.00 0.00; W 1.36 0.00 -2.07; W -1.40 0.00 -2.08; W 0.35 -2.22 -3.23; W 0.35 2.22 -3.23; W -0.57 0.00 -4.53; W 4.04 0.00 -2.12; W -2.38 -2.23 -3.22; W -2.38 2.23 -3.22"}}, "clean_surface": {"work_function_eV": {"PBEsol": 4.35, "r²SCAN+rVV10": 4.4, "RPBE": 4.12}, "top_layer's_d_band_centre_from_the_Fermi_level_eV": {"PBEsol": {"W": -0.02}}, "largest_Hirshfeld_moment_of_an_atom_muB": {"PBEsol": 0.0, "r²SCAN+rVV10": 0.44, "RPBE": 0.0}}, "free_atom": {"moment_muB": {"PBEsol": 0.0, "r²SCAN+rVV10": 0.0, "RPBE": 0.0}}, "notes_on_the_results": {"doubts": ["The search in PBEsol ended with a site or path that DFT hadn't converged and that might change a barrier.", "For the lowest site, saddle of the hop in another direction and clean slab, the program warned in r²SCAN+rVV10 that it couldn't confirm the electronic state as the lowest.", "The clean slab is magnetic in r²SCAN+rVV10 (up to 0.44 μB on an atom), but not in PBEsol and RPBE. That magnetism may be an error of the functional, which its values then carry."]}, "run_times": ["r²SCAN+rVV10 relaxation of a bulk metal in the DFT code (1 atoms): 9 s on 8 vCPUs (AMD EPYC).", "r²SCAN+rVV10 relaxation of a clean slab (84 atoms): 4,214 s on 16 vCPUs (AMD EPYC).", "PBEsol relaxation of a bulk metal in the DFT code (1 atoms): 8 s on 8 vCPUs (AMD EPYC).", "PBEsol relaxation of a clean slab, 2 runs (84 atoms): 179 to 301 s each on 16 vCPUs (AMD EPYC).", "search for sites and paths on the learned potential PET-MAD-S v1.6.0 (85 atoms): 280 s on 8 vCPUs (AMD EPYC).", "PBEsol single points that steer the search in the DFT code, 7 runs (85 atoms): 53 to 192 s each on 16 vCPUs (AMD EPYC).", "search for sites and paths on the learned potential PET-OMAD-S v1.0.0, corrected to the DFT points so far, 10 runs (85 atoms): 67 to 208 s each on 8 vCPUs (AMD EPYC, Intel Xeon).", "PBEsol points that settle a minimum, and its search for lower states, in the DFT code, 3 runs (85 atoms): 348 to 619 s each on 16 vCPUs (AMD EPYC).", "PBEsol points that settle a saddle, and its search for lower states, in the DFT code, 3 runs (85 atoms): 416 to 1,337 s each on 16 vCPUs (AMD EPYC).", "PBEsol single point of a clean slab, with the search for lower states, in the DFT code (84 atoms): 324 s on 16 vCPUs (AMD EPYC).", "PBEsol states of a free atom in the DFT code (1 atoms): 14 s on 8 vCPUs (AMD EPYC).", "PBEsol single points for the adatom's vibrations in the DFT code, 3 runs (85 atoms): 195 to 248 s each on 16 vCPUs (AMD EPYC).", "r²SCAN+rVV10 single point of a clean slab, with the search for lower states, in the DFT code (84 atoms): 3,521 s on 16 vCPUs (AMD EPYC).", "r²SCAN+rVV10 states of a free atom in the DFT code (1 atoms): 108 s on 8 vCPUs (AMD EPYC).", "r²SCAN+rVV10 points that settle a saddle, and its search for lower states, in the DFT code (85 atoms): 3,444 s on 16 vCPUs (AMD EPYC).", "r²SCAN+rVV10 points that settle a saddle, and its search for lower states, in the DFT code, 2 runs (85 atoms): 355 to 457 s each on one H100.", "r²SCAN+rVV10 points that settle a minimum, and its search for lower states, in the DFT code (85 atoms): 3,823 s on 16 vCPUs (AMD EPYC).", "RPBE relaxation of a bulk metal in the DFT code (1 atoms): 7 s on 8 vCPUs (AMD EPYC).", "RPBE relaxation of a clean slab, 2 runs (84 atoms): 270 to 388 s each on 16 vCPUs (AMD EPYC).", "RPBE single point of a clean slab, with the search for lower states, in the DFT code (84 atoms): 469 s on 16 vCPUs (AMD EPYC).", "RPBE states of a free atom in the DFT code (1 atoms): 18 s on 8 vCPUs (AMD EPYC).", "RPBE points that settle a saddle, and its search for lower states, in the DFT code, 2 runs (85 atoms): 394 to 1,195 s each on 16 vCPUs (AMD EPYC).", "RPBE points that settle a minimum, and its search for lower states, in the DFT code (85 atoms): 410 s on 16 vCPUs (AMD EPYC).", "PBEsol single points for the adatom's vibrations in the DFT code (85 atoms): 25 s on one H100.", "RPBE points that settle a saddle, and its search for lower states, in the DFT code (85 atoms): 99 s on one H100."]}